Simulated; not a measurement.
{"formula": "Sr2SnO4", "space_group": "Cmce", "property": "core-level shift in X-ray photoemission", "of": {"line": "O 1s", "reference": "IrO₂, in space group 136"}, "method": {"name": "r²SCAN without spin–orbit coupling, with a core electron taken out of one atom in a supercell of 84 atoms, and the valence electrons relaxed (ΔSCF). Our own script subtracts the reference crystal's result", "program": "VASP 6.6.1, with our DFT code and pydefect 0.10.1 for a charged supercell's images", "known_error": "In our tests on 16 lines of oxides with a gap, 11 shifts were 0.4 to 1.5 eV above the measured ones, by 1.1 on average, and the others, which were Ti's and those of the narrow-gap Bi₂O₂Se, were up to 0.8 below them."}, "notes": ["The hole leaves the supercell charged. The screening part includes a correction of +0.53 eV for its periodic images, with the electrons' permittivity of 3.6 to 3.7 that our DFT code gives in r²SCAN.", "Counted from the valence band's top, as the known error's measurements of such crystals are too, a shift tells as much of that top as of the atom's charge. Counted from the Fermi level, as most spectra are, the line would lie higher by up to that top's real distance from the conduction band. The top is r²SCAN's, whose error differs between kinds of state, so a small shift between two crystals with unlike tops may be the functional's.", "The sites of O are numbered as the structure lists them, and a value without a site is the mean over its atoms.", "A positive shift is a higher binding energy than the reference's. The initial-state part is from the level's depth in the ground state, and the screening part is positive where the hole is screened less well than in the reference. Satellites, vibrations and surfaces are left out.", "The level's depth is from the crystal's own cell, and the screening part from two runs of the supercell with the same settings, with the hole and without. There the hole's atom is a species of its own, and the others may have softer PAW files.", "The reference was calculated at its measured structure.", "The remaining notes are on the crystal's structure and ground state.", "The gap in r²SCAN is typically 20 to 30% too narrow, by our tests."], "structure": {"cell": {"a": 5.719, "b": 12.534, "c": 5.806}, "sites": [["Sr", "8f", 0, 0.1469, 0.4873], ["Sn", "4a", 0, 0, 0], ["O", "8e", 0.25, 0.4834, 0.25], ["O", "8f", 0, 0.1628, 0.0466]], "relaxed_in": "r²SCAN", "starting_structure": "a calculated one from the Materials Project"}, "values": {"binding_energy_from_the_valence_band_top_eV": 527.75, "binding_energy_shift_eV": -2.25, "initial_state_part_eV": -3.91, "screening_part_eV": 1.66, "binding_energy_from_the_valence_band_top_by_site_eV": {"O1": 528.09, "O2": 527.4}, "binding_energy_shift_by_site_eV": {"O1": -1.91, "O2": -2.6}, "initial_state_part_by_site_eV": {"O1": -3.67, "O2": -4.15}, "screening_part_by_site_eV": {"O1": 1.77, "O2": 1.54}, "counted_from": "the valence band's top", "reference_counted_from": "the Fermi level"}, "ground_state": {"method": "r²SCAN", "program": "our DFT code", "energy_above_hull_meV_per_atom": 0, "magnetic_order": "none"}, "run_times": {"this_property": ["Our DFT code, r²SCAN DFPT permittivity and Born charges with their ground state (14 atoms, 48 k-points, further k-points of its own for the field's response): 11 s on 16 vCPUs (AMD EPYC).", "pydefect, image-charge correction: 2 s on 4 vCPUs (AMD EPYC).", "Its runs, timed or not, include those on its reference."]}}